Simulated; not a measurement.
{"molecule": "TiH4", "what": "How titanium tetrahydride ionises, takes up an electron and breaks into ions, in the gas", "formula": "H4Ti", "about": "Each species is calculated as one molecule in vacuum, in its lowest form found. Molecules are chosen to fill series, and some have never been made.", "series": ["The ions of MH4, in the gas", "The ions of TiH3X, in the gas", "The ions of TiX4, in the gas", "The ions of TiHₙ, in the gas", "The ions of TiH₄₋ₙ(vinyl)ₙ, in the gas", "The ions of TiH₄₋ₙFₙ, in the gas", "The ions of TiH₄₋ₙClₙ, in the gas", "The ions of TiH₄₋ₙ(NHMe)ₙ, in the gas", "The ions of TiH₄₋ₙ(SH)ₙ, in the gas", "Ions by the loss of H from MH4, in the gas", "Ions by the loss of H from TiH3X, in the gas", "Ions by the loss of X from TiH3X, in the gas", "Ions by the loss of X from TiX4, in the gas", "Ions by the loss of H from TiHₙ, in the gas", "Ions by the loss of H from TiH₄₋ₙFₙ, in the gas", "Ions by the loss of H from TiH₄₋ₙClₙ, in the gas"], "method": {"program": "PySCF 2.15.1, with density fitting. Our own code converges most of its orbitals, by direct minimisation, moves the atoms, and does some of its sums in a faster order.", "structures": "Relaxed in ωB97X-D3(BJ) and def2-TZVP (def2-SVP on C and H past 12 atoms), with core potentials beyond Kr, and with diffuse s and p functions for an anion. Differences of its forces gave the harmonic vibrations. Hirshfeld's charges and spins rest on spherical, spin-restricted Hartree–Fock atoms in their ground configurations, with fractional fillings.", "search": "A neutral's shapes, conformers and spins were searched with the learned potential OrbMol-v2, and then with DFT. Each ion was relaxed in its likely spins, first in def2-SVP, from the neutral's structure, from forms that the potential proposed and, with up to 8 atoms, from stretched and bent ones. It's the lowest form that any start reached, even if its bonds changed. Other isomers weren't searched for, and may lie lower.", "energies": "Differences of single points on those structures, with all electrons and scalar relativity (X2C), in x2c-TZVPPall with diffuse s, p and d functions (on H, x2c-TZVPall with a diffuse s). Each electronic state is the lowest found in ωB97X-D3(BJ), and the other methods start from it. Open shells are unrestricted, and so is a singlet where that was found to lower it. The main method is ωB97M-V, whose VV10 term is added after convergence, and B2GP-PLYP is a double hybrid. Each species has the spin that is lowest in ωB97M-V, unless all three other functionals put another lower. PBE0, and r²SCAN more so, tend to spread a hole or an extra electron too widely, which makes such ions too stable. An anion counts only if it holds its electron, in ωB97M-V and at its own structure, since the energy of one that doesn't depends on the basis.", "CCSD(T)": "On BHandHLYP's determinant of the same state, in x2c-QZVPPall with diffuse s to f functions (on H, x2c-TZVPPall with diffuse s and p). The empty orbitals are cut to the natural ones with fillings over about 10⁻⁴, and MP2 adds the rest. The valence is correlated, with the outer core of groups 1 to 12 and the filled d shell of groups 13 and 14. It isn't extrapolated to a complete basis.", "shared_terms": "Every method's value includes the same spin–orbit shift, from two-component X2C with Boettger's screening, in a split-valence basis, with 30% exact and 70% non-collinear Slater exchange, whose spin part is scaled where a transition metal's spin would otherwise change. In tests that scaling itself lowered a state by up to 0.14 eV (2% of an ionisation energy), and which states had it isn't recorded. The shift can also miss much of a degenerate level's lowering, which matters most in small radicals of heavy metals. Adiabatic values and thresholds are for 0 K, with the same unscaled zero-point energies. Vertical ones have none. An affinity is positive where the anion lies below the neutral.", "neutrals_whose_search_was_refined_in_PBE0-D3(BJ)_in_dft": ["TiH4", "TiH3"]}, "checks_against_measurements": ["On 24 measured vertical ionisation energies of transition metals' compounds (d⁰ and d¹⁰ halides and oxides, metallocenes and two carbonyls), ωB97M-V is off by a mean of 0.22 eV (2.3%), which passes the limit of 5% that was set beforehand, as do its trends. It had no case like this one, so this counts as unchecked.", "On 23 measured adiabatic ionisation energies of transition metals' compounds (small oxides, carbonyls, Cp compounds and three monofluorides), ωB97M-V is off by a mean of 0.22 eV (2.9%), which passes the limit of 5% that was set beforehand, as do its trends. It had no case like this one, so this counts as unchecked.", "On 36 measured adiabatic electron affinities of transition metals' compounds (mostly oxides and carbonyls, with only two halides), ωB97M-V is off by a mean of 0.20 eV (9.8%), which passes the limit of 12% that was set beforehand, as do its trends. Its mean signed error is -5.6%, and its largest is 0.82 eV. Its differences between related molecules are 32% off, and 71 of the 72 that are clearly not zero have the right sign. The other methods' mean errors are PBE0-D3(BJ) 9.5% on 36, r²SCAN-D4 10.7% on 36, B2GP-PLYP-D3(BJ) 18.5% on 36, CCSD(T) 4.9% on 30.", "On 14 measured vertical detachment energies (two thirds of them of metal halides' closed-shell anions), ωB97M-V is off by a mean of 0.13 eV (2.7%), but that is too few to judge. It gave no value for 1 more. Its mean signed error is -2.0%, and its largest is 0.22 eV. Its differences between related molecules are 17% off, and 5 of the 5 that are clearly not zero have the right sign. The other methods' mean errors are PBE0-D3(BJ) 11.1% on 14, r²SCAN-D4 15.0% on 14, B2GP-PLYP-D3(BJ) 5.4% on 14, CCSD(T) 1.2% on 14.", "On 16 measured thresholds of dissociative ionisation (of halomethanes, three hydrides and three carbonyls), ωB97M-V is off by a mean of 0.25 eV (2.1%), which passes the limit of 3% that was set beforehand, as do its trends. It had no case like this one, so this counts as unchecked.", "Vertical affinities and the other thresholds have no check of their own."], "check_of_the_search": "120 of these molecules, of up to 25 atoms, were drawn at random and calculated again from other starts, with twice the search. Of 63 main-group ones, 59 kept their ionisation energies and adiabatic affinity within 0.05 eV (about 0.5% of an ionisation energy), and in 1 a value changed by over 0.2 eV or only one search found the ion. Of 57 with a transition metal, 54 kept their ionisation energies and adiabatic affinity within 0.05 eV (about 0.5% of an ionisation energy), and in none a value changed by over 0.2 eV or only one search found the ion.", "check_in_a_second_code": "Psi4 1.11 repeated ωB97M-V's single points for 56 small molecules drawn at random, from its own first guess and with no search for the electronic state. Of 99 adiabatic ionisation energies and affinities, 88 agree within 0.02 eV (about 0.2% of an ionisation energy, or 1% of an affinity), and 9 differ by over 0.1 eV. In 8 of those Psi4's total energies are the higher, as they would be if it stopped in a higher state. The median difference is 0.3 meV. ", "doubts": ["Some of these results are doubtful; see the notes after them."], "ionisation": {"vertical_ionisation_energy": {"eV": {"ωB97M-V": 11.29, "PBE0-D3(BJ)": 11.07, "r²SCAN-D4": 11.02, "B2GP-PLYP-D3(BJ)": 11.49, "CCSD(T)": 11.23}, "agreement": "They agree on its sign, and span 0.47 eV (4% of ωB97M-V's).", "of_which_eV": {"spin–orbit": 0.0}}, "adiabatic_ionisation_energy": {"the_ion_is": "rearranged", "eV": {"ωB97M-V": 7.27, "PBE0-D3(BJ)": 7.21, "r²SCAN-D4": 7.54, "B2GP-PLYP-D3(BJ)": 7.34, "CCSD(T)": 7.67}, "agreement": "They agree on its sign, and span 0.46 eV (6% of ωB97M-V's).", "of_which_eV": {"zero-point": 0.17, "spin–orbit": -0.01}}, "the_ion's_relaxation_from_the_neutral's_structure_in_ωB97M-V_eV": -4.17, "the_orbital_that_is_emptied_in_ωB97M-V": {"percent_on": {"H 1s": 60, "Ti 3d": 35}, "rms_radius_Å": 1.6, "without_that_electron_it_is_a": "doublet"}, "notes": ["TiH4⁺ has 2 new H–H contacts at a bonding distance (0.81 Å).", "A spectrum is unlikely to show the adiabatic value, since that form is so unlike the neutral, and a barrier may lie between them.", "In the search's def2-SVP, the lowest form with the neutral's bonds is a doublet 3.7 eV higher, which may not be a minimum."]}, "attachment": {"vertical_electron_affinity": {"eV": {"ωB97M-V": 1.4, "PBE0-D3(BJ)": 1.32, "r²SCAN-D4": 1.17, "B2GP-PLYP-D3(BJ)": 1.24, "CCSD(T)": 1.32}, "agreement": "They agree on its sign, and span 0.23 eV (16% of ωB97M-V's).", "of_which_eV": {"spin–orbit": 0.0}}, "adiabatic_electron_affinity": {"eV": {"ωB97M-V": 1.79, "PBE0-D3(BJ)": 1.72, "r²SCAN-D4": 1.55, "B2GP-PLYP-D3(BJ)": 1.63, "CCSD(T)": 1.69}, "agreement": "They agree on its sign, and span 0.24 eV (13% of ωB97M-V's).", "of_which_eV": {"zero-point": 0.11, "spin–orbit": 0.0}}, "anion's_vertical_detachment_energy": {"eV": {"ωB97M-V": 2.04, "PBE0-D3(BJ)": 1.91, "r²SCAN-D4": 1.69, "B2GP-PLYP-D3(BJ)": 1.83, "CCSD(T)": 1.87}, "agreement": "They agree on its sign, and span 0.35 eV (17% of ωB97M-V's).", "of_which_eV": {"spin–orbit": 0.0}}, "the_ion's_relaxation_from_the_neutral's_structure_in_ωB97M-V_eV": -0.28, "the_extra_electron's_orbital_in_the_relaxed_anion_in_ωB97M-V": {"percent_on": {"Ti 3d": 95, "beyond the free atoms' filled and partly filled shells": 5}, "rms_radius_Å": 1.0, "without_that_electron_it_is_a": "singlet"}}, "breaking": {"a_threshold_is": "The least energy that an electron has to bring, for two parts at rest in their lowest forms. An ion can appear later than that, since no barrier or rate of breaking is calculated, and attachment happens only at the molecule's resonances, which aren't calculated either. A negative threshold means that the step gives out energy. To break a bond into neutrals or an ion pair, an electron usually has to excite the molecule first, which can take several eV more than the energy given. Only the breaks that are listed were calculated, and another, such as one within a ligand or the loss of H2 or HX, may need less.", "breaks": [{"parts": [{"species": "TiH3", "name": "titanium trihydride", "spins": {"TiH3": "doublet", "TiH3⁺": "triplet", "TiH3⁻": "triplet"}, "in_ωB97M-V_eV": {"adiabatic ionisation energy, to TiH3⁺ (rearranged)": 7.07, "adiabatic electron affinity": 1.21}, "notes": ["TiH3⁺ has 1 new H–H contact at a bonding distance (0.77 Å).", "In the search's def2-SVP, the lowest form with the neutral's bonds is a triplet 3.1 eV higher, which may not be a minimum."]}, {"species": "H", "name": "hydrogen atom", "spins": {"H": "doublet", "H⁺": "singlet", "H⁻": "singlet"}, "in_ωB97M-V_eV": {"adiabatic ionisation energy": 13.45, "adiabatic electron affinity": 0.76}}], "thresholds": [{"bond dissociation energy at 0 K": "TiH4 → TiH3 + H", "eV": {"ωB97M-V": 2.26, "PBE0-D3(BJ)": 2.2, "r²SCAN-D4": 2.43, "B2GP-PLYP-D3(BJ)": 2.27, "CCSD(T)": 2.38}, "agreement": "They agree on its sign, and span 0.23 eV (10% of ωB97M-V's).", "of_which_eV": {"zero-point": -0.21, "spin–orbit": 0.0}}, {"dissociative ionisation": "e⁻ + TiH4 → TiH3⁺ (rearranged) + H + 2 e⁻", "eV": {"ωB97M-V": 9.32, "PBE0-D3(BJ)": 9.24, "r²SCAN-D4": 9.64, "B2GP-PLYP-D3(BJ)": 9.27, "CCSD(T)": 9.62}, "agreement": "They agree on its sign, and span 0.40 eV (4% of ωB97M-V's).", "of_which_eV": {"zero-point": -0.1, "spin–orbit": 0.0}, "dissociation_energy_of_TiH4⁺_into_these_in_ωB97M-V_eV": 2.05}, {"dissociative ionisation": "e⁻ + TiH4 → TiH3 + H⁺ + 2 e⁻", "eV": {"ωB97M-V": 15.71, "PBE0-D3(BJ)": 15.83, "r²SCAN-D4": 16.04, "B2GP-PLYP-D3(BJ)": 15.84, "CCSD(T)": 15.98}, "agreement": "They agree on its sign, and span 0.33 eV (2% of ωB97M-V's).", "of_which_eV": {"zero-point": -0.21, "spin–orbit": 0.0}, "dissociation_energy_of_TiH4⁺_into_these_in_ωB97M-V_eV": 8.43}, {"dissociative attachment": "e⁻ + TiH4 → TiH3⁻ + H", "eV": {"ωB97M-V": 1.05, "PBE0-D3(BJ)": 1.01, "r²SCAN-D4": 1.29, "B2GP-PLYP-D3(BJ)": 1.18, "CCSD(T)": 1.27}, "agreement": "They agree on its sign, and span 0.28 eV (27% of ωB97M-V's).", "of_which_eV": {"zero-point": -0.29, "spin–orbit": 0.0}, "dissociation_energy_of_TiH4⁻_into_these_in_ωB97M-V_eV": 2.84}, {"dissociative attachment": "e⁻ + TiH4 → TiH3 + H⁻", "eV": {"ωB97M-V": 1.49, "PBE0-D3(BJ)": 1.61, "r²SCAN-D4": 1.76, "B2GP-PLYP-D3(BJ)": 1.76, "CCSD(T)": 1.66}, "agreement": "They agree on its sign, and span 0.27 eV (18% of ωB97M-V's).", "of_which_eV": {"zero-point": -0.21, "spin–orbit": 0.0}, "dissociation_energy_of_TiH4⁻_into_these_in_ωB97M-V_eV": 3.28}, {"ion pair": "e⁻ + TiH4 → TiH3⁺ (rearranged) + H⁻ + e⁻", "eV": {"ωB97M-V": 8.56, "PBE0-D3(BJ)": 8.65, "r²SCAN-D4": 8.96, "B2GP-PLYP-D3(BJ)": 8.77, "CCSD(T)": 8.89}, "agreement": "They agree on its sign, and span 0.40 eV (5% of ωB97M-V's).", "of_which_eV": {"zero-point": -0.1, "spin–orbit": 0.0}}]}], "notes": ["In ωB97M-V the lowest dissociative ionisation here is e⁻ + TiH4 → TiH3⁺ (rearranged) + H + 2 e⁻, at 9.32 eV. It's the lowest in the other methods too.", "Of the thresholds given, the lowest whose ion keeps its own bonds is e⁻ + TiH4 → TiH3 + H⁺ + 2 e⁻, at 15.71 eV.", "In ωB97M-V the lowest dissociative attachment here is e⁻ + TiH4 → TiH3⁻ + H, at 1.05 eV. It's the lowest in the other methods too."]}, "structures": [{"species": "TiH4", "spin": "singlet", "in_ωB97X-D3(BJ)": {"parts": [{"part": "Ti", "count": 1, "Hirshfeld_charge_e": 0.56}, {"part": "H", "count": 4, "distances_Å": {"Ti–H": 1.69}, "Hirshfeld_charge_e": -0.14}], "angles_degrees": {"H–Ti–H": [109]}, "zero_point_energy_eV": 0.613, "harmonic_wavenumbers_cm⁻¹": "513 513 513 583 583 1777 1777 1777 1854", "atoms_Å": "Ti 0.000 0.000 0.000; H 1.229 -0.928 -0.695; H 0.519 1.602 0.147; H -0.373 -0.614 1.529; H -1.374 -0.059 -0.982"}}, {"species": "TiH4⁺", "spin": "doublet", "⟨S²⟩_in_ωB97M-V": 1.0, "starts_relaxed": {"by the learned potential": 20, "by DFT": 9}, "in_ωB97X-D3(BJ)": {"parts": [{"part": "Ti", "count": 1, "Hirshfeld_charge_e": 0.81, "Hirshfeld_spin": 1.03}, {"part": "H", "count": 4, "distances_Å": {"Ti–H": 1.905}, "Hirshfeld_charge_e": 0.05, "Hirshfeld_spin": 0.0}], "angles_degrees": {"H–Ti–H": [25, 62, 87, 111]}, "zero_point_energy_eV": 0.78, "harmonic_wavenumbers_cm⁻¹": "470 518 669 699 838 1393 1397 3253 3352", "atoms_Å": "Ti 0.000 0.000 0.000; H -0.083 0.682 -1.777; H 0.049 -1.246 -1.438; H 0.065 -1.729 -0.786; H -0.102 1.357 -1.328"}}, {"species": "TiH4⁻", "spin": "doublet", "⟨S²⟩_in_ωB97M-V": 0.76, "starts_relaxed": {"by the learned potential": 20, "by DFT": 8}, "in_ωB97X-D3(BJ)": {"parts": [{"part": "Ti", "count": 1, "Hirshfeld_charge_e": 0.04, "Hirshfeld_spin": 0.99}, {"part": "H", "count": 4, "distances_Å": {"Ti–H": 1.81}, "Hirshfeld_charge_e": -0.26, "Hirshfeld_spin": 0.0}], "angles_degrees": {"H–Ti–H": [103, 112, 113]}, "zero_point_energy_eV": 0.503, "harmonic_wavenumbers_cm⁻¹": "271 504 507 509 561 1398 1398 1405 1558", "atoms_Å": "Ti 0.000 0.000 0.000; H 1.379 -0.918 -0.730; H 0.636 1.691 0.102; H -0.494 -0.674 1.605; H -1.521 -0.100 -0.977"}}], "notes_on_the_results": {"doubts": ["ωB97M-V is 0.39 eV from CCSD(T) for the adiabatic ionisation energy, so the main value is unsure.", "In ωB97M-V, TiH4⁺ is a mixture of spins (⟨S²⟩ is 1.00, against 0.75 for a pure doublet), and no energy is corrected for that.", "In B2GP-PLYP-D3(BJ), TiH4⁺ slid away from the electronic state that it started in.", "In the reference determinant of B2GP-PLYP-D3(BJ), TiH4⁺ at the neutral's structure is a mixture of spins (⟨S²⟩ is 1.11, against 0.75 for a pure doublet), which makes B2GP-PLYP-D3(BJ) less sure."]}, "run_times": ["ωB97X-D3(BJ) relaxations of a neutral species, with its vibrations, and its single points in four functionals and with spin–orbit coupling, and its ions at that structure, its Hartree–Fock orbitals and its dipole in small fields, in PySCF, 3 runs (1 to 5 atoms): 6 to 118 s each on 4 vCPUs (AMD EPYC).", "CCSD(T) in a quadruple-zeta basis, in PySCF, 9 runs (1 to 5 atoms): 4 to 73 s each on 4 vCPUs (AMD EPYC, Intel Xeon).", "search over the ions' shapes, conformers and spins, with the learned potential OrbMol-v2, 2 runs (4 to 5 atoms): 29 to 38 s each on 4 vCPUs (AMD EPYC).", "ωB97X-D3(BJ) relaxations of a cation, with its vibrations, and its single points in four functionals and with spin–orbit coupling, in PySCF, 3 runs (1 to 5 atoms): 4 to 366 s each on 4 vCPUs (AMD EPYC).", "ωB97X-D3(BJ) relaxations of an anion, with its vibrations, and its single points in four functionals and with spin–orbit coupling, in PySCF, 3 runs (1 to 5 atoms): 4 to 185 s each on 4 vCPUs (AMD EPYC)."]}